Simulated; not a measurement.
{"property": "capture of carriers at a defect's level", "host": "β-Si₃N₄", "formula": "Si3N4", "space_group": "P6_3/m", "defect": "Ta on a site of Si", "symbol": "Ta_Si", "level": "(-2/-3)", "series": ["Capture at the levels of Ta_Si in β-Si₃N₄", "Capture at the (-2/-3) level of Ta_Si in β-Si₃N₄, alone and with a neighbouring defect", "Capture at the (-2/-3) level of defects on a site of Si in β-Si₃N₄", "Capture at the (-2/-3) level of Ta on a cation's site, in several hosts"], "method": "Every value is calculated by DFT, and not measured, in our plane-wave PAW DFT code. Each is under its method's name: the screened hybrid HSE06; DD-r²SCAN, which is r²SCAN with a share of 1/ε∞ = 0.248 of unscreened exact exchange; the middle-range hybrid HISS; or plain r²SCAN, whose gap is too narrow. The cell has 168 sites, on r²SCAN's lattice, with one mean-value k-point and smooth cutoffs centred on 480 eV (HSE06 and HISS) and 510 eV (DD-r²SCAN and r²SCAN). Each charge's start came from a search of many sites, shapes and spins in r²SCAN and HSE06. HSE06 relaxed those starts. To find two states that a downhill path joins, one charge's structure is then given the other charge and relaxed. Each method relaxed both states at those spins, and followed each along the line through the minima, with closed shells kept unpolarised. Lower electronic states were searched for at both minima's structures, and not at the other points. The points take a looser SCF tolerance than the default, which moved a test's energy by under 0.2 meV. Where the carrier leaves its orbital on the defect, the difference of the two curves is extended as a straight line. Levels have Kumagai and Oba's correction (Phys. Rev. B 89, 195205), and count from that method's own band edges. The ions beyond the cell are added, as a second vibration that a point charge displaces, to the relaxation energies, Huang–Rhys factors, light, barriers and cross-sections. Cross-sections follow Alkauskas, Yan and Van de Walle (Phys. Rev. B 90, 075202), on each method's anharmonic curves. All take HSE06's electron–phonon coupling with the bands within 26 meV of the edge, uncorrected for the cell's charge, and a point charge's Sommerfeld factor at HSE06's harmonic mean mass. That analysis is by our own code. There is no spin–orbit coupling, dispersion term, vibrational entropy or narrowing of the gap by vibrations.", "lab_check": {"result": "This kind missed most of the marks that were set before it was compared with measurements. Only its levels passed. The figures are HSE06's, mostly for Si, Ge and GaN, and no gate oxide or silicon nitride was checked.", "levels": "Passed in HSE06 and DD-r²SCAN, and missed in the other two. 55 of 57 were found, and missed by 0.13 eV on average (10% of the gap), and by up to 0.67. DD-r²SCAN's missed by 0.13, HISS's by 0.18 and r²SCAN's by 0.28. Differences within a host missed by 0.14 eV, which is 90% of their mean size, though those over 0.2 eV had the right sign in 93% of pairs. The only three in oxides (Ga₂O₃ and ZnO) were all about 0.4 eV too shallow (34 to 71% of their depth). HSE06's gaps of GaN and AlN are 8% too narrow, and the other hybrids' 5 to 16% too wide. Oxides' gaps may be further off.", "relaxation_energies": "Missed. 20 were too large by 0.17 eV on average (53% of the measured mean), as an offset and not a factor, and the other hybrids' were larger still. In GaN about 0.07 eV of that comes from how the measured ones are defined. Changes within a host were good to 28%, and those over 0.1 eV had the right sign in 96% of pairs. Ten phonon energies were 37% too low, largely as they leave out the ions beyond the cell.", "light": "Missed. All 16 energies were too low, by 0.45 eV on average (17%; DD-r²SCAN's missed by 12% and HISS's by 11%) and by up to 1.3 in ZnO, though changes over 0.2 eV within a host all had the right sign. Ten widths in GaN were within 11% on average, but their order was unreliable.", "cross_sections": "Missed badly. 30 of 44 got a value. The 16 that release under three times their relaxation energy were off by a median factor of 10, and by up to 10⁵. The other 14 were off by a median factor of about 6,000, and by up to 10¹⁰ or more, nearly all too low, as were all 7 at attractive centres.", "barriers": "Missed. The cross-sections' own had a value for only 11, which missed by 0.02 eV on average, or as much as their size. Of the 16 classical barriers on the curves, 8 were under 0.1 eV, and the rest were 0.12 to 2.3 eV. So a high barrier or a small cross-section here doesn't show that the real capture is slow."}, "known_error": "A random sample, of 69 levels of 25 defects, was repeated in HSE06 in a cell about twice as large, at one k-point. In gaps over 2 eV the levels moved by 0.3% of the gap on average, the relaxation energies by 1.5% of their mean and the barriers by 5% of theirs. In narrower gaps those were 1.3%, 7% and 27%, the last mostly in a few cases. Cross-sections typically moved under twofold, but at worst by over 10⁵ (in Ge). By the later, fuller set of those repeats, about one in nine distances between the minima, and one in seven Huang–Rhys factors, moved by 10% or more. Searching 26 crossings in all coordinates changed their barriers by about 20% of their mean, and lowered 5 by over 0.1 eV. In a small cell, VASP's HSE06 repeated 172 sums of the two relaxation energies to 0.3% of their mean in the wider gaps, and to 0.5% in the narrower. In one more it ended in another electronic state, and was 55% higher. A barrier that rests on an extended curve is rough. Searching 47 defects again, with three times the random moves, found a state that was over 0.1 eV lower at 5 of their 154 stable charges (3%), all in oxides.", "definitions": "Q is the mass-weighted distance along the straight line from the higher charge's minimum (x = 0) to the lower's (x = 1). A charge's relaxation energy is its energy at the other's structure above its own minimum. Its phonon energy is from the cell's curvature along Q about that minimum, and its Huang–Rhys factor counts the phonons in its relaxation. A barrier on the curves is the least classical energy at which the two states meet, with the carrier at its band's edge. Tunnelling or a crossing off the line can make a real activation energy far lower, and a repulsive centre's field adds to it. Marcus's is (released − λ)²/4λ, for the mean relaxation energy λ, where the two are within twofold. A capture is inverted if it releases more than the final charge's relaxation energy. Light's energies are vertical ones, between the level and that band's edge. They're given where they lie in the gap and both charges keep the carrier on the defect, and don't show that it glows. A width is at half height, for a Gaussian. It takes one vibration along the line for all those in the cell, and so is narrower than they would give wherever soft and stiff ones both take part. A cross-section is for direct capture by many phonons alone, into one final structure, and is the coefficient over √(3kT/m), with the density-of-states mass. It leaves out capture through excited or hydrogen-like states, other vibrations, Auger capture and light, so a real one can be far larger. The carrier is taken to be in its band, though many oxides trap holes by themselves. A host's atom between the sites, with an empty site beside it, has sometimes just swung aside by about 1 Å, with its bonds whole. A small v is a vacancy.", "notes_with_values_in_HSE06_unless_they_name_another_method": ["Some of these results are doubtful; see the notes after them."], "band_gap_eV": {"HSE06": 5.77, "DD-r²SCAN": 6.95, "HISS": 6.62, "r²SCAN": 4.99}, "distance_between_the_minima_u½Å": {"HSE06": 6.25, "DD-r²SCAN": 6.34, "HISS": 6.37, "r²SCAN": 6.23}, "longest_move_of_an_atom_Å": {"HSE06": 0.8, "DD-r²SCAN": 0.82, "HISS": 0.82, "r²SCAN": 0.8}, "part_of_each_relaxation_energy_from_ions_beyond_the_cell_eV": 0.21, "states": [{"charge": -2, "net_spin_μB": 1, "structure_in_HSE06": "One Ta lies 0.42 Å from a 4-fold site of Si, with 5 N at 1.99 to 2.60 Å.", "relaxation_energy_eV": {"HSE06": 1.63, "DD-r²SCAN": 1.73, "HISS": 1.82, "r²SCAN": 1.54}, "phonon_energy_meV": {"HSE06": 47, "DD-r²SCAN": 50, "HISS": 51, "r²SCAN": 47}, "Huang_Rhys_factor": {"HSE06": 32.0, "DD-r²SCAN": 32.0, "HISS": 34.0, "r²SCAN": 30.0}}, {"charge": -3, "net_spin_μB": 0, "structure_in_HSE06": "One Ta lies 0.55 Å from a 4-fold site of Si, with 5 N at 2.00 to 2.67 Å and 1 Si at 2.56 Å. Of the host's other atoms, these have drawn together: Si–Si from 3.00 to 2.45 Å. Of the host's other atoms, these have drawn apart: Si–N from 1.73 to 2.57 Å.", "relaxation_energy_eV": {"HSE06": 1.34, "DD-r²SCAN": 1.44, "HISS": 1.39, "r²SCAN": 1.33}, "phonon_energy_meV": {"HSE06": 40, "DD-r²SCAN": 42, "HISS": 42, "r²SCAN": 40}, "Huang_Rhys_factor": {"HSE06": 30.0, "DD-r²SCAN": 31.0, "HISS": 30.0, "r²SCAN": 30.0}}], "electron_capture": {"reaction": "Ta_Si(-2) + e⁻ → Ta_Si(-3)", "centre": "repulsive", "energy_released_eV": {"HSE06": 0.37, "DD-r²SCAN": 0.87, "HISS": 0.5, "r²SCAN": 0.26}, "Marcus's_barrier_eV": {"HSE06": 0.21, "DD-r²SCAN": 0.08, "HISS": 0.19, "r²SCAN": 0.24}, "absorbed_light_that_frees_the_carrier_eV": {"HSE06": 2.01, "DD-r²SCAN": 2.6, "HISS": 2.32, "r²SCAN": 1.8}, "doubts_on_the_cross_section": "A point charge overstates the repulsion of so heavy or weakly screened a carrier.", "direct_multiphonon_cross_section_at_300_K_cm²": {"HSE06": "under 1e-24", "DD-r²SCAN": 1.5e-24, "HISS": "under 1e-24", "r²SCAN": "under 1e-24"}, "in_HSE06": {"coupling_eV_per_u½Å": 0.032, "coupling_taken_at": "Ta_Si(-3)", "Sommerfeld_factor_at_300_K": 1.1e-05}}, "hole_capture": {"reaction": "Ta_Si(-3) + h⁺ → Ta_Si(-2)", "centre": "attractive", "energy_released_eV": {"HSE06": 5.39, "DD-r²SCAN": 6.08, "HISS": 6.13, "r²SCAN": 4.73}, "barrier_rests_on_an_extended_curve_in": "HISS", "barrier_on_the_curves_eV": {"HSE06": "over 2.5", "DD-r²SCAN": "over 2.5", "HISS": "over 2.5", "r²SCAN": "over 2.5"}, "Marcus's_barrier_eV": {"HSE06": "over 2.5", "DD-r²SCAN": "over 2.5", "HISS": "over 2.5", "r²SCAN": 1.9}, "emitted_light_eV": {"HSE06": 3.76, "DD-r²SCAN": 4.35, "HISS": 4.3, "r²SCAN": 3.19}, "its_width_at_0_K_eV": {"HSE06": 0.43, "DD-r²SCAN": 0.44, "r²SCAN": 0.43}, "doubts_on_the_cross_section": "In HSE06 the capture releases over three times its relaxation energy, where one vibration gives far too little, and other routes usually take over. An attractive centre often captures much faster through its hydrogen-like states.", "direct_multiphonon_cross_section_at_300_K_cm²": {"HSE06": "under 1e-24", "DD-r²SCAN": "under 1e-24", "HISS": "under 1e-24", "r²SCAN": "under 1e-24"}, "in_HSE06": {"coupling_eV_per_u½Å": 0.043, "coupling_taken_at": "Ta_Si(-2)", "Sommerfeld_factor_at_300_K": 62.0}}, "agreement_between_methods": {"the_level_lies": {"in the gap's upper half": "HSE06, DD-r²SCAN, HISS and r²SCAN"}, "the_lower_barrier_on_the_curves_is": {"the electron's": "HSE06, DD-r²SCAN, HISS and r²SCAN"}, "the_electron's_capture_is": {"not inverted": "HSE06, DD-r²SCAN, HISS and r²SCAN"}, "the_hole's_capture_is": {"inverted": "HSE06, DD-r²SCAN, HISS and r²SCAN"}, "range_of_λ_among_the_hybrids_as_percent_of_its_mean": 8}, "atoms_in_HSE06": {"orbital_that_takes_the_carrier": "By Löwdin's projections at x = 0.43 and one k-point, which can make like atoms differ, it has 52% on Ta1 (mostly d), 12% on Si3 (mostly p) and 6% on N3 (mostly p), and 2% on the half of the atoms that is furthest from the defect.", "bonds_and_near_distances_that_change_most_Å_from_-2_to_-3": ["Si3–N6 1.746 → 2.567", "Si3–Si1 2.919 → 2.452", "N4–Ta1 2.145 → 2.248", "Si2–N5 1.893 → 1.797", "N6–Si4 1.741 → 1.661", "N3–Si1 1.673 → 1.750"], "columns": "atom | place at x = 0, in Å from the defect's middle | move to x = 1, in Å | moments at x = 0 and 1, in μB | Bader charges likewise", "nearest_atoms": ["Ta1 | 0.00 0.00 0.00 | 0.06 0.05 0.23 | 0.66 0.00 | 1.77 1.81", "N1 | 1.32 -1.49 -0.01 | -0.02 -0.01 -0.07 | 0.01 0.00 | -2.25 -2.24", "N2 | -0.52 0.74 -1.79 | 0.20 -0.01 0.15 | 0.05 0.00 | -2.28 -2.26", "N3 | -0.54 0.74 1.79 | -0.53 -0.04 -0.02 | 0.05 0.00 | -2.28 -2.20", "N4 | -1.71 -1.29 0.00 | 0.04 -0.07 0.01 | 0.02 0.00 | -2.25 -2.26", "Si1 | -0.47 2.34 1.31 | -0.08 -0.02 0.07 | 0.00 0.00 | 2.94 2.88", "Si2 | -0.47 2.34 -1.31 | 0.00 0.05 -0.11 | 0.00 0.00 | 2.95 3.17", "Si3 | 2.43 2.03 1.45 | -0.64 -0.46 -0.11 | 0.01 0.00 | 3.18 2.12", "N5 | -1.32 2.94 -2.89 | -0.01 -0.05 -0.03 | 0.00 0.00 | -2.37 -2.39", "N6 | 3.88 3.01 1.44 | -0.01 0.06 -0.02 | 0.00 0.00 | -2.40 -2.31", "Si4 | 4.67 3.53 2.90 | -0.03 -0.01 -0.08 | 0.00 0.00 | 3.19 3.18"]}, "curves_in_HSE06": {"columns": "x | Q in u½Å | the cell's energy in eV above its own minimum, of Ta_Si(-2) | of Ta_Si(-3). Brackets mark a point that the curve leaves out, as one charge's electrons are changing their state there or before it, and a dash one that wasn't obtained.", "points": ["-0.39 | -2.44 | 2.652 | 3.880", "-0.31 | -1.91 | 1.441 | 2.669", "-0.21 | -1.34 | 0.629 | 1.849", "-0.14 | -0.88 | 0.246 | 1.450", "0.00 | 0.00 | 0.000 | 1.132", "0.14 | 0.89 | 0.164 | 1.120", "0.29 | 1.79 | 0.494 | 1.138", "0.43 | 2.68 | 0.795 | 1.027", "0.57 | 3.57 | 1.015 | 0.767", "0.71 | 4.46 | 1.165 | 0.429", "0.86 | 5.36 | 1.235 | 0.130", "1.00 | 6.25 | 1.425 | 0.000", "1.16 | 7.22 | 2.017 | 0.211", "1.26 | 7.85 | 2.710 | 0.629", "1.37 | 8.54 | 3.837 | 1.432", "1.48 | 9.22 | 5.375 | 2.637"]}, "host_crystal": {"primitive_cell_Å": ["0.0000 0.0000 -2.9061", "3.8027 -6.5865 0.0000", "-7.6055 0.0000 0.0000"], "supercell_matrix": [[0, 2, 1], [0, 1, -1], [-4, -1, 0]], "nearest_image_Å": 13.2, "means_over_directions_in_r²SCAN": {"optical_permittivity": 4.02, "static_permittivity": 7.75, "mean_longitudinal_optical_phonon_meV": 130}, "masses_of_one_band_and_valley_in_HSE06": {"electron": {"density_of_states": 0.71, "harmonic_mean": 0.47}, "hole": {"density_of_states": 1.0, "harmonic_mean": 0.96}}}, "notes_on_the_results": {"notes_with_values_in_HSE06_unless_they_name_another_method": ["In HSE06, DD-r²SCAN, HISS and r²SCAN an atom moves by over 0.6 Å, so one straight vibration describes the change only roughly.", "In HISS the carrier changes its orbital on the defect between the minima. The curves keep to one orbital, so barriers beyond that change are less sure."]}, "run_times": ["HSE06 relaxation and search for lower electronic states in our DFT code, 3 runs (168 atoms): 23 to 38 s each on one H200.", "HSE06 in our DFT code: both charges' relaxations, the points of both curves, and the searches for lower electronic states (168 atoms): 189 s on one H200.", "HSE06 relaxation of the perfect supercell, and band edges in the primitive cell, in our DFT code (168 atoms): 27 s on one H200.", "HSE06 electron–phonon couplings with the band edges in our DFT code (168 atoms): 91 s on one H200.", "DD-r²SCAN in our DFT code: both charges' relaxations, the points of both curves, and the searches for lower electronic states (168 atoms): 233 s on one H200.", "DD-r²SCAN relaxation of the perfect supercell, and band edges in the primitive cell, in our DFT code (168 atoms): 17 s on one H200.", "HISS in our DFT code: both charges' relaxations, the points of both curves, and the searches for lower electronic states (168 atoms): 332 s on one H200.", "HISS relaxation of the perfect supercell, and band edges in the primitive cell, in our DFT code (168 atoms): 37 s on one H200.", "r²SCAN in our DFT code: both charges' relaxations, the points of both curves, and the searches for lower electronic states (168 atoms): 794 s on 32 vCPUs (AMD EPYC).", "r²SCAN relaxation of the perfect supercell, and band edges in the primitive cell, in our DFT code (168 atoms): 12 s on 32 vCPUs (AMD EPYC)."]}